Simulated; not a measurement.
{"formula": "La4FeSb2S10", "space_group": "Pbcm", "property": "the paramagnet's gap, local moments and mass enhancement, from its d electrons' repulsion", "method": {"name": "DFT+DMFT, starting from the crystal as relaxed in r²SCAN", "program": "w2dynamics 1.1.5; Quantum ESPRESSO 7.5; TRIQS 4.0.2", "settings": {"double_counting": "following", "kelvin": 600, "anion_u": true}, "run_in": "r²SCAN+DMFT at 600 K", "by_quantity": ["band gap: r²SCAN+DMFT at 600 K, paramagnetic"], "in_general": "Dynamical mean-field theory solves open d shells' density–density repulsion by quantum Monte Carlo, without magnetic order, spin–orbit coupling or correlations between atoms. It starts from DFT, with a fixed U lowering anions' p levels. U is from linear response (±0.5 eV), and J 70% of the atom's. Gaps are mostly within 1 eV of measurement (Fe₂O₃'s is nearly doubled), γ within about threefold. Some Mott insulators stay metallic. Its bands are r²SCAN's, or PBEsol's if that loop fails, lets a d count run away or loses a high spin. In our tests its gaps on r²SCAN's and PBEsol's bands differed by up to about 0.8 eV, either way. On r²SCAN's its γ was lower in 9 of 10 metals, typically by 15%, and so further below measurement in 8. On r²SCAN's bands over a third of the high-spin oxides of Mn, Fe and Co didn't settle, and so got no values. On PBEsol's, the fluoride MnF₂'s gap is 2 to 4 eV too narrow. Quantum ESPRESSO gives the bands and U. TRIQS gives the orbitals and lattice sums, and w2dynamics the Monte Carlo, which TRIQS repeats. Our own scripts run the loop, fit the self-energy, and derive gaps, masses and γ.", "caveats": ["A broad band may give none, though it holds many states. The gap is found from a self-energy that is continued from imaginary frequencies, so gaps that differ by under about 0.4 eV may differ only by noise.", "Hund's coupling, the double counting and the use of a U on anions were chosen here to suit measured gaps, masses and heat capacities, perhaps including this crystal's."]}, "structure": {"cell": {"a": 15.109, "b": 7.679, "c": 13.352}, "sites": [["La", "4c", 0.1245, 0.25, 0], ["La", "4c", 0.6256, 0.25, 0], ["La", "4d", 0.1907, 0.618, 0.25], ["La", "4d", 0.4376, 0.3773, 0.25], ["Fe", "4c", 0.3767, 0.25, 0], ["Sb", "4d", 0.0366, 0.9566, 0.25], ["Sb", "4d", 0.2841, 0.0455, 0.25], ["S", "4d", 0.1265, 0.2354, 0.25], ["S", "4d", 0.3739, 0.7598, 0.25], ["S", "8e", 0.0441, 0.5744, 0.1049], ["S", "8e", 0.2088, 0.588, 0.605], ["S", "8e", 0.2914, 0.0768, 0.6012], ["S", "8e", 0.4639, 0.0884, 0.1045]], "relaxed_in": "r²SCAN", "starting_structure": "a measured one from the Crystallography Open Database"}, "values": {"paramagnet's_state_by_DMFT_(insulator_semimetal_bad_metal_damped_metal_or_Fermi_liquid)": "insulator", "paramagnet's_gap_by_DMFT_in_eV": 1.4, "magnetic_ions'_share_of_the_states_at_the_poorer_edge_of_the_gap_by_DMFT_taken_as_0_if_there_is_no_gap_or_a_wide_band_sets_it_in_%": 21, "mass_enhancement_by_DMFT": null, "electronic_heat_capacity_coefficient_γ_by_DMFT_per_formula_unit_in_mJ/(mol_K²)": null, "paramagnet's_largest_lasting_local_moment_along_one_axis_by_DMFT_in_μB": 3.6, "largest_instantaneous_local_moment_along_one_axis_by_DMFT_in_μB": 3.71}, "notes_on_the_results": {"notes": ["The paramagnet is an insulator, with a gap of 1.4 eV, where the bands have none. In their nearest 0.5 eV, the main bodies of states are 75% Fe d on the filled side and 21% Fe d on the empty one.", "Fe's d shell holds 6.16 electrons with its share of the bonds (6.75 in the bands), and that number fluctuates by ±0.54. Electrons in each orbital, lowest level first (x lies along a, and z at right angles to a and b): e (dz²) 1.94; e (dx²−y²) 1.05; t₂ (dxy) 1.06; t₂ (dyz) 1.05; t₂ (dxz) 1.05.", "Fe's moment is 3.71 μB at any instant, as a root mean square along one axis, and 3.65 μB of that lasts rather than being screened. Its d states peak at about −1.6, −0.7 and +1.4 eV from the middle of the gap. Peaks that lie over 1 eV away are rough, and may merge. A broad band may give none, though it holds many states. The gap is found from a self-energy that is continued from imaginary frequencies, so gaps that differ by under about 0.4 eV may differ only by noise."]}, "run_times": {"this_calculation": ["Quantum ESPRESSO, DFPT@PBEsol linear-response Hubbard U with its ground state (68 atoms, 1 perturbed atom, coarse k- and q-meshes): 82 min on 16 vCPUs (AMD EPYC)."]}}